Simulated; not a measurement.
{"formula": "CaNi2Ge", "space_group": "Pmmn", "property": "optical response and colour of a metal", "method": {"name": "r²SCAN", "program": "dft", "known_error": "In our tests on 21 metals, its reflectance near 633 nm missed the measured one by 4 percentage points in the median, but by 19 to 28 in copper, TiN and AuAl₂, and in an earlier test by 38 in VN."}, "notes": ["The spectrum is that of independent particles, without local fields or spin–orbit coupling. The free electrons' damping isn't calculated, but taken as 0.1 eV. The transitions between bands are smeared by 0.1 eV, and their lifetimes, which would smooth peaks and dips, are left out.", "A reflectance is a flat surface's at normal incidence, and the colour is that of its mirror reflection in daylight. They and ε are means over polarisations. The film is free-standing and has that mean ε, and the sunlight is AM1.5G. The sphere is far smaller than the wavelength, and a value for a range is a mean over photon energy. The dip is the lowest clear local minimum from 390 to 750 nm, and its place is only rough.", "The lowest plasmon is taken as the first energy at which ε₁ rises through zero with an ε₂ under 2, or under 5 if that zero is sharp. The strongest peak of energy loss can lie far higher. Over 8 eV ε₁ often grazes zero, so the plasmon can be many eV wide, and another zero could have counted. Its energy hasn't been tested against measurement."], "caution": "The crystal's structure or ground state is in some doubt; see the notes after the results.", "structure": {"origin_choice": 2, "cell": {"a": 4.051, "b": 6.479, "c": 5.321}, "sites": [["Ca", "2a", 0.25, 0.25, 0.1258], ["Ni", "4e", 0.25, 0.0615, 0.6097], ["Ge", "2b", 0.25, 0.75, 0.3756]], "relaxed_in": "r²SCAN", "starting_structure": "a calculated one from the Alexandria database"}, "values": {"unscreened_plasma_energy_of_free_electrons_eV": 4.16, "least_unscreened_plasma_energy_over_polarisations_eV": 1.38, "polarisation_of_plasmon_and_onset": "along b", "lowest_plasmon_eV": 13.54, "interband_onset_eV": null, "reflectance_percent": {"450 nm": 48, "550 nm": 51, "633 nm": 55, "650 nm": 56}, "permittivity_at_633_nm": {"ε1": -1.4, "ε2": 15}, "dip_in_reflectance": {"wavelength_nm": 500, "reflectance_percent": 45}, "interband_ε2": {"0.5 eV": 11, "0.75 eV": 19, "1 eV": 27, "1.25 eV": 25, "1.5 eV": 18, "2 eV": 15, "3 eV": 8.9, "5 eV": 6.5}, "plasmonic_quality_−ε1/ε2_at_633_nm": 0.09, "colour_CIELAB": {"L*": 77, "a*": 4, "b*": 3, "C*": 5}, "sunlight_absorbed_by_an_opaque_piece_percent": 44, "daylight_through_a_10_nm_film_percent": 33, "width_of_hyperbolic_range_eV": 0.24, "absorption_of_a_small_sphere_in_water_um2_per_um3": {"400 to 700 nm": 23, "700 to 1350 nm": 4.6}, "mean_interband_ε2_from_800_to_2500_nm": 21}, "ground_state": {"method": "r²SCAN", "program": "dft", "energy_above_hull_meV_per_atom": 8, "magnetic_order": "none"}, "notes_on_the_results": {"notes": ["The free electrons' plasma energy is 4.16 eV (4.9 along a, 5.2 along b and 1.4 along c). The plasmon is given for light polarised along b, where the crystal conducts best. That polarisation's ε₁ first rises through zero at 4.28 eV, but with an ε₂ of 5.5 that is too damped to count as a plasmon. The lowest zero that is sharp, or has little loss, is the plasmon at 13.54 eV.", "Up to 8 eV, the mean ε₂ of the transitions between bands has local peaks of 28 at 1.1 eV and 6.5 at 7.3 eV. For light polarised along b, the ε₂ of the transitions between bands is already over 1 at 0.3 eV, the lowest energy that is looked at, so no onset is given. A clear window, in which it stays under 1 just above the plasmon, is looked for only where the plasmon lies under 5 eV.", "At 633 nm, by axis, ε is −6.7 + 12i along a, −4.2 + 9.9i along b and 6.7 + 24i along c. Depending on the polarisation, it reflects 59% along a, 53% along b and 53% along c, a contrast of 7 points by the unrounded values.", "The absorption of a small sphere of it in water has no strong, clear peak between 0.5 and 5 eV, but rises to 59 μm² per μm³ by 5 eV. The sphere's plasmon needs ε₁ near −3.5 and a small ε₂.", "From 0.41 eV to 0.65 eV the crystal is hyperbolic: ε₁ is negative for one polarisation and positive for another, and in both larger in size than ε₂. The loss matters least at 0.59 eV, where ε is −36 + 25i along a, −41 + 26i along b and 13 + 8.3i along c. Its lower end is set by the positive ε₁, and just beyond it ε is 10 + 10i along c. Its upper end is set by the negative ε₁, and just beyond it ε is −22 + 23i along a.", "The remaining notes are on the crystal's structure and ground state.", "Another structure of this formula, one built by analogy with a form of CaNi₂Si, in space group P6_3/mmc, lies 7 meV per atom below the crystal."]}, "run_times": {"this_property": ["r²SCAN single point with independent-particle optics (8 atoms, 420 k-points, 210-point k-mesh for the optics, 134 bands, k·p interpolation between the k-points): 1.8 min on 4 vCPUs (AMD EPYC)."]}}